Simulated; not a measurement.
{"formula": "Mg2ZnN2", "space_group": "I4/mmm", "property": "Bader charges", "method": {"name": "r²SCAN, with Bader's analysis of the density", "program": "our DFT code", "known_error": "In our tests on over 100 crystals, our DFT code's and VASP's mean charges of an element differed by 0.01 e in the median, and by about 0.3 e at most, in perchlorates, where our DFT code's match a calculation with all the electrons."}, "notes": ["A Bader charge is not an oxidation state: in a salt it's usually smaller, and in an alloy it also counts how the atoms share the space.", "Our own script averages the atoms' charges, and gives any maximum of the density on a bond between two like atoms of a non-metal or metalloid to those atoms."], "structure": {"cell": {"a": 3.128, "c": 12.132}, "sites": [["Mg", "4e", 0, 0, 0.3277], ["Zn", "2a", 0, 0, 0], ["N", "4e", 0, 0, 0.1504]], "relaxed_in": "r²SCAN", "starting_structure": "a calculated one, made by putting other elements into a structure from the Materials Project or the Crystallography Open Database and relaxing it with the learned potential PET-OMat"}, "values": {"mean_charges_e": {"Mg": 1.7, "Zn": 0.68, "N": -2.04}, "mean_basin_volumes_Å3": {"Mg": 5.1, "Zn": 15.5, "N": 16.9}}, "ground_state": {"method": "r²SCAN", "program": "our DFT code", "energy_above_hull_meV_per_atom": 62, "magnetic_order": "none"}, "notes_on_the_results": {"notes": ["The remaining notes are on the crystal's structure and ground state.", "The crystal lies 62 meV per atom above another structure of this formula, one from our own calculations in space group I4/mmm too but with its atoms arranged differently.", "At its size, the gap in r²SCAN is typically 20 to 40% too narrow, by our tests, and can be under half the real one."]}, "run_times": {"this_property": ["Our DFT code, r²SCAN single point with Bader charges (5 atoms, 675 k-points): 6 s on 4 vCPUs (Intel Xeon)."]}}